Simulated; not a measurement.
{"formula": "Zr2ON2", "space_group": "P1", "property": "Bader charges", "method": {"name": "r²SCAN, with Bader's analysis of the density", "program": "our DFT code", "known_error": "In our tests on over 100 crystals, our DFT code's and VASP's mean charges of an element differed by 0.01 e in the median, and by about 0.3 e at most, in perchlorates, where our DFT code's match a calculation with all the electrons."}, "notes": ["Sites are numbered by element in the order of the structure's list, and are given only where an element's atoms differ by 0.05 e or more.", "A Bader charge is not an oxidation state: in a salt it's usually smaller, and in an alloy it also counts how the atoms share the space.", "Our own script averages the atoms' charges, and gives any maximum of the density on a bond between two like atoms of a non-metal or metalloid to those atoms.", "The remaining notes are on the crystal's structure and ground state.", "The gap in r²SCAN is typically 20 to 30% too narrow, by our tests."], "caution": "The crystal's structure or ground state is in some doubt; see the notes after the results.", "structure": {"cell": {"a": 8.763, "b": 8.788, "c": 8.795, "alpha": 109.5, "beta": 109.29, "gamma": 109.51}, "sites": [["Zr", "1a", 0, 0, 0], ["Zr", "1a", 0.002, 0.4952, 0.5029], ["Zr", "1a", 0.0399, 0.7778, 0.3291], ["Zr", "1a", 0.2203, 0.7395, 0.0376], ["Zr", "1a", 0.2459, 0.0341, 0.7829], ["Zr", "1a", 0.2531, 0.5277, 0.2779], ["Zr", "1a", 0.2827, 0.3107, 0.5378], ["Zr", "1a", 0.4676, 0.288, 0.2529], ["Zr", "1a", 0.4974, 0.0606, 0.5712], ["Zr", "1a", 0.5077, 0.5575, 0.0726], ["Zr", "1a", 0.5465, 0.7755, 0.821], ["Zr", "1a", 0.7257, 0.2509, 0.0369], ["Zr", "1a", 0.7554, 0.5294, 0.7891], ["Zr", "1a", 0.7674, 0.029, 0.2883], ["Zr", "1a", 0.7925, 0.8126, 0.5381], ["Zr", "1a", 0.9731, 0.2874, 0.7567], ["O", "1a", 0.2639, 0.9915, 0.024], ["O", "1a", 0.2871, 0.581, 0.5633], ["O", "1a", 0.4755, 0.9743, 0.7674], ["O", "1a", 0.4808, 0.8088, 0.0516], ["O", "1a", 0.5341, 0.2907, 0.5153], ["O", "1a", 0.7087, 0.0187, 0.5115], ["O", "1a", 0.7177, 0.2673, 0.3068], ["O", "1a", 0.9828, 0.7674, 0.058], ["N", "1a", 0.0173, 0.7601, 0.562], ["N", "1a", 0.0239, 0.2574, 0.5221], ["N", "1a", 0.0281, 0.0765, 0.8017], ["N", "1a", 0.2131, 0.2559, 0.258], ["N", "1a", 0.2237, 0.4871, 0.0161], ["N", "1a", 0.2514, 0.0681, 0.5553], ["N", "1a", 0.3017, 0.8035, 0.3201], ["N", "1a", 0.4954, 0.2976, 0.0183], ["N", "1a", 0.5122, 0.5191, 0.8178], ["N", "1a", 0.5281, 0.5617, 0.3354], ["N", "1a", 0.742, 0.7558, 0.7438], ["N", "1a", 0.7595, 0.2963, 0.8268], ["N", "1a", 0.7892, 0.7943, 0.2727], ["N", "1a", 0.7936, 0.0396, 0.0587], ["N", "1a", 0.9803, 0.494, 0.2456], ["N", "1a", 0.9938, 0.5454, 0.757]], "relaxed_in": "r²SCAN", "starting_structure": "a calculated one from the Materials Project"}, "values": {"mean_charges_e": {"Zr": 2.46, "O": -1.41, "N": -1.76}, "charges_of_unlike_sites_e": {"Zr1": 2.46, "Zr2": 2.48, "Zr3": 2.42, "Zr4": 2.49, "Zr5": 2.47, "Zr6": 2.44, "Zr7": 2.44, "Zr8": 2.48, "Zr9": 2.51, "Zr10": 2.42, "Zr11": 2.48, "Zr12": 2.43, "Zr13": 2.49, "Zr14": 2.5, "Zr15": 2.43, "Zr16": 2.43}, "mean_basin_volumes_Å3": {"Zr": 10.9, "O": 13.6, "N": 14.9}}, "ground_state": {"method": "r²SCAN", "program": "our DFT code", "energy_above_hull_meV_per_atom": 6, "magnetic_order": "none"}, "notes_on_the_results": {"notes": ["The remaining notes are on the crystal's structure and ground state.", "The crystal lies 6 meV per atom above another structure of this formula, one from the Materials Project in space group P1 too but with its atoms arranged differently."]}, "run_times": {"this_property": ["Our DFT code, r²SCAN single point with Bader charges (40 atoms, 96 k-points): 48 s on 16 vCPUs (AMD EPYC)."]}}